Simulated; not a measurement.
{"formula": "ZnGa2Al2", "space_group": "Ibam", "property": "electric field gradients and quadrupole couplings", "method": {"name": "r²SCAN", "program": "dft", "known_error": "In our tests on 74 crystals, 83 quadrupole couplings of various elements lay typically 10% from the measured ones, and within 25% four times in five, though small ones can be far off."}, "notes": ["The gradients are for atoms at rest. Vzz is the tensor's principal value of largest size. A coupling is the size of eQVzz/h, for the isotope's tabulated quadrupole moment Q (Stone, IAEA, INDC(NDS)-0833, 2021)."], "caution": "Some of these results are doubtful; see the notes after them.", "structure": {"cell": {"a": 8.462, "b": 8.736, "c": 4.798}, "sites": [["Zn", "4a", 0, 0, 0.25], ["Ga", "8j", 0.0789, 0.306, 0], ["Al", "8j", 0.2188, 0.5828, 0]], "relaxed_in": "r²SCAN", "starting_structure": "a calculated one from the Alexandria database"}, "values": {"sites": {"Zn": {"Vzz_1e21_V_per_m2": 5.01, "asymmetry": 0.74, "isotope": "67Zn", "quadrupole_coupling_size_MHz": 14.8, "highest_NQR_line_MHz": 4.09}, "Ga": {"Vzz_1e21_V_per_m2": -4.7, "asymmetry": 0.07, "isotope": "69Ga", "quadrupole_coupling_size_MHz": 19.4, "highest_NQR_line_MHz": 9.72}, "Al": {"Vzz_1e21_V_per_m2": -0.76, "asymmetry": 0.11, "Vzz_axis": "towards a neighbouring Ga", "isotope": "27Al", "quadrupole_coupling_size_MHz": 2.68, "highest_NQR_line_MHz": 0.802}}}, "ground_state": {"method": "r²SCAN", "program": "dft", "energy_above_hull_meV_per_atom": 90, "magnetic_order": "none"}, "notes_on_the_results": {"notes": ["Among the atoms of Al, Vzz lies along 2 different directions.", "By Löwdin's projections, Al's p orbital along the axis of Vzz holds 0.71 electrons, and the two across it 0.73 each on average. These counts move charge from anions to cations, so they compare only between sites with like neighbours, and to about 0.03 electron. In our tests an imbalance of under 0.2 electron followed the gradient poorly.", "At Zn and Ga, a coarser mesh of k-points may change the gradient by up to a quarter, or by 0.04 × 10²¹ V/m² where it is small.", "The remaining notes are on the crystal's structure and ground state.", "The crystal's relaxation moved far from the starting structure."]}, "run_times": {"this_property": ["r²SCAN single point with electric field gradients, 2 runs (10 atoms): 13 s (1,215 k-points) and 16 s (2,560 k-points) on 16 vCPUs (AMD EPYC).", "r²SCAN single point (10 atoms, 540 k-points): 23 s on 4 vCPUs (Intel Xeon).", "Together these used 9.3 vCPU-minutes."]}}